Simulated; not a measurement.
{"fragment": "H", "formula": "H", "covered_by": "CH3C*, 6 in the cell, or 5.8 a nm²", "face": "Ir(111)", "about": "Part of a network of reactions for the thermal atomic layer deposition of Ir on itself. The slab was cut from the crystal at rev-vdW-DF2's lattice (a = 3.859 Å), and is 11.1 Å thick, with its lowest 67% of atoms held. In rev-vdW-DF2's tests of this slab with Cl, CO and an adatom, a finer k-mesh than the energies' moved an energy of adsorption by up to 0.02 eV (1.0%), a wider cell (where the site was the same) by 0.05 eV (2.3%), and more held layers by 0.06 eV (2.9%), where the percentages are of those energies' mean size.", "method": "Plane-wave PAW DFT in our DFT code. rev-vdW-DF2 made the structures and vibrations, from starts that learned potentials proposed, and r²SCAN+rVV10, optB88-vdW and RPBE are single points on those structures. optB88-vdW is close kin to rev-vdW-DF2, so their agreement shows little. RPBE has no dispersion, so it binds large fragments too weakly, to the slab and to each other. A star marks what is adsorbed. Energies are electronic, with no zero-point energy unless they say so. PET-MAD ran with D3 dispersion. The slab is Ir96, with its lowest 64 atoms held, in a cell of 1.03 nm² by 27.5 Å, with a dipole correction. Its k-mesh is 2×2 shifted for structures and 3×3 shifted for energies, which are extrapolated from a Gaussian smearing of 0.2 eV. Each energy had a search for lower electronic states. rev-vdW-DF2's also tested for a magnet, and the other methods have spin only where it found one. In a bond or a structure the slab's atoms are marked (s) and the layer's (l), and z is from the slab's highest atom under the layer alone. Atoms count as bonded within 1.22 times the sum of their covalent radii plus 0.1 Å, and hollows of different stacking aren't told apart. Wavenumbers are with the slab held still, so by the reduced mass the stretch of a bond to one of its atoms is too low, by up to about half where that atom is much the lighter. The layer is held still too, so the stretch of a heavy atom's bond to one of its light atoms can be several times too low. The layer's copies are spectators, and whatever the equation names is added to them. Every structure has that same count, which stay whole on the slab but are arranged anew, and its energy is taken against the layer alone, as its own search arranged it, which needn't be the lowest way. What is added can squeeze the spectators into the rest of a small cell, which can cost more than on a wide face at this coverage. Only a metal atom that is added, bare or in a complex, may bond to spectators, and not if one of its ligands is their like. Any other bond to one counts as another species, and so as another step. Whether such a layer would form, or last at a process's temperature, isn't tested here.", "the_layer_alone_in_rev-vdW-DF2": {"copies_by_their_bonds": {"C to 3 Ir": 6}}, "known_errors": ["Against 9 binding energies of H, O and small molecules on Ru, Rh and Ir, derived from measurements, the mean absolute error was 0.33 eV (29% of the mean size) in rev-vdW-DF2, 0.49 (43%) in r²SCAN+rVV10, 0.33 (29%) in optB88-vdW and 0.29 (25%) in RPBE. In rev-vdW-DF2, all of them were too strong. RPBE's error is mostly that of NH₃ and two alkanes, which it binds too weakly or not at all. In rev-vdW-DF2, 7 differences between them of over 0.2 eV (0.61 on average) were 25% off, and 100% had the right sign. So rev-vdW-DF2 missed our pass mark (0.2 eV and 25%, with differences under 50% off and 85% right in sign). Trends between faces are barely tested. No measured case had a halogen, a precursor or a large ligand, or was on Mo or a compound.", "That check is of clean faces. Among spectators only two values were checked, water's binding among O on Ru and CO's barrier to burning among O on Rh (with 0.44 of a layer, against the measured 0.5), and the mean absolute error was 0.18 eV (20% of the mean size) in rev-vdW-DF2, 0.33 (37%) in r²SCAN+rVV10, 0.18 (21%) in optB88-vdW and 0.27 (30%) in RPBE. These are too few for a pass.", "A lower arrangement may exist. A fragment that is no step's reactant has seldom had such a start.", "Of 161 random states and tops on covered faces, a search twice as long from another seed found one lower by over 0.1 eV for 29 (18%), by 1.12 eV at most, and only a higher one for 25. It found one for 1 of the 2 that had none.", "In 14 random cases with no spin in the narrower cells, VASP's r²SCAN+rVV10 gave the saddles' heights over their two ends within 0.008 eV of this program's on average (1.0% of their mean size), and 0.04 eV at worst."], "search": "The learned potential PET-MAD relaxed 72 starts, and then 32 changes to the lowest. Some were set aside, as a spectator broke up (8 starts). Another learned potential relaxed the lowest again. DFT relaxed 5 of the proposed structures.", "reaction": "0.5 H2(g) → H*", "its_energy_eV": {"covered": {"rev-vdW-DF2": -0.42, "r²SCAN+rVV10": -0.56, "optB88-vdW": -0.37, "RPBE": -0.19, "range": "0.37 eV, 96% of their mean size (0.19 eV without RPBE)", "signs": "agree"}, "clean": {"rev-vdW-DF2": -0.5, "r²SCAN+rVV10": -0.62, "optB88-vdW": -0.47, "RPBE": -0.37}}, "rise_from_the_clean_face_eV": {"rev-vdW-DF2": 0.08, "r²SCAN+rVV10": 0.06, "optB88-vdW": 0.1, "RPBE": 0.18, "range": "0.12 eV, 114% of their mean size (0.04 eV without RPBE)", "signs": "agree"}, "in_rev-vdW-DF2": {"bonded": "H to 1 Ir", "bonded_on_the_clean_face": "H to 1 Ir", "bonds_to_the_slab_Å": {"H1–Ir(s)": [1.61]}, "bader_charge_e": -0.1, "work_function_eV": {"the_layer_alone": 3.91, "with_it": 3.9}, "wavenumbers_cm-1": "475 506 2086", "to_the_nearest_spectators_Å": ["H1–H(l) 2.40", "H1–H(l) 2.40", "H1–H(l) 3.67"], "structure_Å": "H1 0.00 0.00 1.48; Ir(s) -0.03 0.02 -0.12; H(l) -0.07 1.91 2.94; H(l) -1.69 -0.89 2.94; H(l) 3.08 1.16 3.10"}, "run_times": ["a search for a fragment's layers with the learned potential PET-MAD (156 atoms): 2,555 s on 16 vCPUs (AMD EPYC).", "anneals by molecular dynamics, and relaxations with a learned potential, and not DFT (126 atoms): 113 s on one shared H100.", "relaxations with a learned potential, and not DFT, 2 runs (126 to 127 atoms): 1 to 2 s each on one shared H100.", "rev-vdW-DF2 relaxation of a slab in our DFT code, 9 runs (126 to 127 atoms): 66 to 553 s each on 16 vCPUs (AMD EPYC, Intel Xeon).", "rev-vdW-DF2 single point on a slab in our DFT code, with a search for lower electronic states, 3 runs (126 to 127 atoms): 61 to 2,486 s each on 16 vCPUs (AMD EPYC, Intel Xeon).", "a search for a fragment's poses with the learned potential PET-MAD (97 atoms): 74 s on 16 vCPUs (Intel Xeon).", "a search for a fragment's poses among spectators with the learned potential PET-MAD (127 atoms): 255 s on 16 vCPUs (AMD EPYC).", "r²SCAN+rVV10 single point on a slab in our DFT code, with a search for lower electronic states, 2 runs (126 to 127 atoms): 263 to 298 s each on 16 vCPUs (AMD EPYC).", "optB88-vdW single point on a slab in our DFT code, with a search for lower electronic states, 2 runs (126 to 127 atoms): 75 to 106 s each on 16 vCPUs (AMD EPYC).", "RPBE single point on a slab in our DFT code, with a search for lower electronic states, 2 runs (126 to 127 atoms): 61 to 146 s each on 16 vCPUs (AMD EPYC, Intel Xeon).", "rev-vdW-DF2 force constants of an adsorbate by finite differences in our DFT code (127 atoms): 143 s on 16 vCPUs (AMD EPYC)."]}